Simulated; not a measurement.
{"formula": "SrMgIn", "space_group": "P4/nmm", "property": "optical response and colour of a metal", "method": {"name": "r²SCAN", "program": "dft", "known_error": "In our tests on 21 metals, its reflectance near 633 nm missed the measured one by 4 percentage points in the median, but by 19 to 28 in copper, TiN and AuAl₂, and in an earlier test by 38 in VN."}, "notes": ["The spectrum is that of independent particles, without local fields or spin–orbit coupling. The free electrons' damping isn't calculated, but taken as 0.1 eV. The transitions between bands are smeared by 0.1 eV, and their lifetimes, which would smooth peaks and dips, are left out.", "A reflectance is a flat surface's at normal incidence, and the colour is that of its mirror reflection in daylight. They and ε are means over polarisations. The film is free-standing and has that mean ε, and the sunlight is AM1.5G. The sphere is far smaller than the wavelength, and a value for a range is a mean over photon energy. The dip is the lowest clear local minimum from 390 to 750 nm, and its place is only rough.", "The lowest plasmon is taken as the first energy at which ε₁ rises through zero with an ε₂ under 2, or under 5 if that zero is sharp. The strongest peak of energy loss can lie far higher. Over 8 eV ε₁ often grazes zero, so the plasmon can be many eV wide, and another zero could have counted. Its energy hasn't been tested against measurement."], "caution": "The crystal's structure or ground state is in some doubt; see the notes after the results.", "structure": {"origin_choice": 2, "cell": {"a": 4.823, "c": 8.046}, "sites": [["Sr", "2c", 0.25, 0.25, 0.3355], ["Mg", "2a", 0.75, 0.25, 0], ["In", "2c", 0.25, 0.25, 0.7782]], "relaxed_in": "r²SCAN", "starting_structure": "a calculated one from the Alexandria database"}, "values": {"unscreened_plasma_energy_of_free_electrons_eV": 3.83, "least_unscreened_plasma_energy_over_polarisations_eV": 1.89, "polarisation_of_plasmon_and_onset": "across c", "lowest_plasmon_eV": 10.22, "interband_onset_eV": null, "reflectance_percent": {"450 nm": 47, "550 nm": 64, "633 nm": 65, "650 nm": 64}, "permittivity_at_633_nm": {"ε1": -10, "ε2": 23}, "dip_in_reflectance": {"wavelength_nm": 420, "reflectance_percent": 45}, "interband_ε2": {"0.5 eV": 25, "0.75 eV": 19, "1 eV": 13, "1.25 eV": 12, "1.5 eV": 21, "2 eV": 21, "3 eV": 9.6, "5 eV": 2.8}, "plasmonic_quality_−ε1/ε2_at_633_nm": 0.43, "colour_CIELAB": {"L*": 83, "a*": -4, "b*": 14, "C*": 15}, "sunlight_absorbed_by_an_opaque_piece_percent": 42, "daylight_through_a_10_nm_film_percent": 28, "width_of_hyperbolic_range_eV": 0.06, "absorption_of_a_small_sphere_in_water_um2_per_um3": {"400 to 700 nm": 22, "700 to 1350 nm": 6.3}, "mean_interband_ε2_from_800_to_2500_nm": 17}, "ground_state": {"method": "r²SCAN", "program": "dft", "energy_above_hull_meV_per_atom": 0, "magnetic_order": "none"}, "notes_on_the_results": {"notes": ["The free electrons' plasma energy is 3.83 eV (4.5 across c and 1.9 along c). The plasmon is given for light polarised across c, where the crystal conducts best. That polarisation's ε₁ first rises through zero at 1.17 eV, but with an ε₂ of 9.0 that is too damped to count as a plasmon. The lowest zero that is sharp, or has little loss, is the plasmon at 10.22 eV.", "Up to 8 eV, the mean ε₂ of the transitions between bands has local peaks of 32 at 1.8 eV and 11 at 3.2 eV. For light polarised across c, the ε₂ of the transitions between bands is already over 1 at 0.3 eV, the lowest energy that is looked at, so no onset is given. A clear window, in which it stays under 1 just above the plasmon, is looked for only where the plasmon lies under 5 eV.", "At 633 nm, depending on the polarisation, it reflects 64% across c and 68% along c, a contrast of 4 points.", "The absorption of a small sphere of it in water has no strong, clear peak between 0.5 and 5 eV, but rises to 191 μm² per μm³ by 5 eV. The sphere's plasmon needs ε₁ near −3.5 and a small ε₂.", "From 0.52 eV to 0.58 eV the crystal is hyperbolic: ε₁ is negative for one polarisation and positive for another, and in both larger in size than ε₂. The loss matters least at 0.56 eV, where ε is −61 + 34i across c and 25 + 24i along c. Its lower end is set by the positive ε₁, and just beyond it ε is 23 + 23i along c. Its upper end is set by the positive ε₁, and just beyond it ε is 26 + 26i along c.", "The remaining notes are on the crystal's structure and ground state.", "Learned potentials relaxed some other structures of this formula and put them higher, and DFT didn't calculate them, so one may still be lower."]}, "run_times": {"this_property": ["r²SCAN single point with independent-particle optics (6 atoms, 384 k-points, 192-point k-mesh for the optics, 95 bands, k·p interpolation between the k-points): 51 s on 4 vCPUs (AMD EPYC)."]}}